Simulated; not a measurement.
{"formula": "Pt6Cu5B", "space_group": "Immm", "property": "relaxed structure and formation energy", "method": {"name": "r²SCAN", "program": "our DFT code", "known_error": "On alloys and other crystals with few anions or none in our tests, it missed measured formation enthalpies by 0.05 eV per atom and volumes by 1.5% on average. Its competing phases and elements may have used any of our builds. Put on one zero, their energies agreed within 0.13 meV per atom in nine of ten, but about one magnetic run in fifty ended in another state."}, "notes": ["A learned potential took the relaxation's first steps, and DFT finished it. No distortion of lower symmetry was looked for, except any that an order of spins or orbitals brings, so the crystal may be unstable against one.", "The values with spin–orbit coupling rest on a further run, with no atom moved. All the others leave it out. In our tests on six compounds, our DFT code and VASP differed by 0.01 eV per atom on average in the coupling's effect on the formation energy.", "The hull is built from a list of measured and predicted phases of these elements, in the same method. Most of those were relaxed by a learned potential and then loosely by DFT, which in a few left the potential's cell as it was.", "In our tests the cohesive energies of 22 transition metals missed by 0.4 eV per atom on average, and a compound carries its elements' errors in proportion.", "The states at the Fermi level are averaged over about 0.1 eV.", "A label such as Pt1 counts that element's sites, in the structure's order.", "The formation energy is relative to fcc Pt, fcc Cu and α-rhombohedral B.", "Our list of phases has no other structure of this formula, so none was compared."], "values": {"formation_energy_eV_per_atom": -0.125, "energy_above_hull_meV_per_atom": 86, "cohesive_energy_eV_per_atom": 5.1, "band_gap_eV": 0.0, "states_at_fermi_level_per_eV_per_atom": 0.46, "unenhanced_sommerfeld_coefficient_mJ_per_K2_per_mol_of_atoms": 1.09, "density_g_per_cm3": 15.92, "volume_Å3_per_atom": 13.03, "magnetic_order": "none", "formation_energy_with_spin_orbit_eV_per_atom": -0.107, "band_gap_with_spin_orbit_eV": 0.0, "states_at_fermi_level_with_spin_orbit_per_eV_per_atom": 0.48, "dimensions_of_bonding": 3, "is_polar": false, "nearest_neighbours_Å": {"Pt–B": 2.3, "Pt–Cu": 2.52}, "neighbours": {"Pt1": "2 B at 2.47 Å, 6 Cu (2 at 2.61, 2 at 2.67 and 2 at 2.82 Å) and 5 Pt (4 at 2.72 and 1 at 2.77 Å)", "Pt2": "1 B at 2.30 Å, 7 Cu at 2.52 to 2.78 Å and 5 Pt (2 at 2.72, 1 at 2.88 and 2 at 3.01 Å)", "Cu1": "8 Pt (4 at 2.60 and 4 at 2.82 Å) and 4 Cu at 2.68 Å [cuboctahedron]", "Cu2": "8 Pt (2 at 2.61, 2 at 2.65 and 4 at 2.78 Å) and 4 Cu at 2.68 Å [cuboctahedron]", "Cu3": "8 Pt (2 at 2.52, 4 at 2.55 and 2 at 2.67 Å) and 2 Cu at 2.68 Å", "B": "8 Pt (4 at 2.30 and 4 at 2.47 Å) [BPt₈ cube]"}, "lowest_mixture_of_other_formulas": [{"formula": "PtCu", "space_group": "R-3m", "share_of_atoms": 0.583, "formation_energy_eV_per_atom": -0.184, "structure_is_from": "the Materials Project"}, {"formula": "Pt3Cu3B", "space_group": "Fd-3m", "share_of_atoms": 0.292, "formation_energy_eV_per_atom": -0.23, "structure_is_by_analogy": true}, {"formula": "Pt2B", "space_group": "Pnnm", "share_of_atoms": 0.125, "formation_energy_eV_per_atom": -0.285, "structure_is_by_analogy": true}], "energy_above_that_mixture_meV_per_atom": 86}, "structure": {"cell": {"a": 4.085, "b": 6.658, "c": 11.498}, "sites": [["Pt", "4g", 0, 0.2921, 0], ["Pt", "8l", 0, 0.2166, 0.3441], ["Cu", "2b", 0, 0.5, 0.5], ["Cu", "4i", 0, 0, 0.1508], ["Cu", "4j", 0.5, 0, 0.3016], ["B", "2c", 0.5, 0.5, 0]], "relaxed_in": "r²SCAN", "before_relaxation": {"source": "a calculated one from the Alexandria database", "space_group": "Immm", "cell": {"a": 4.142, "b": 6.666, "c": 11.686}, "sites": [["Pt", "4g", 0, 0.2919, 0], ["Pt", "8l", 0, 0.2156, 0.3453], ["Cu", "2b", 0, 0.5, 0.5], ["Cu", "4i", 0, 0, 0.1517], ["Cu", "4j", 0.5, 0, 0.3014], ["B", "2c", 0.5, 0.5, 0]]}}, "notes_on_the_results": {"notes": ["No lower state came from starting with parallel spins."]}, "run_times": {"relaxation_and_ground_state": ["The learned potential PET-MAD, first guess at the structure, which DFT may not use (12 atoms): 10 s on 4 vCPUs (AMD EPYC).", "Our DFT code, r²SCAN single point, 4 runs (12 atoms): from 19 s (243 k-points, light settings) to 39 s (243 k-points, spin-polarised, light settings) on 4 vCPUs (Intel Xeon), summing to 1.9 min.", "Our DFT code, r²SCAN single point (12 atoms, 648 k-points): 9 s on 16 vCPUs (Intel Xeon).", "Our DFT code, r²SCAN relaxation, 2 runs (12 atoms): 14 s (240 k-points, 7 steps) and 30 s (648 k-points, 4 steps) on 16 vCPUs (Intel Xeon).", "Our DFT code, r²SCAN single point with band energies (12 atoms, 300 k-points, bands at 233 k-points): 21 s on 16 vCPUs (Intel Xeon).", "Our DFT code, r²SCAN single point with density of states (12 atoms, 135 k-points, 1,080-point k-mesh for the density of states): 8 s on 16 vCPUs (AMD EPYC).", "Our DFT code, r²SCAN+SOC single point with density of states (12 atoms, 135 k-points, 1,080-point k-mesh for the density of states): 61 s on 16 vCPUs (Intel Xeon).", "Together these used 47 vCPU-minutes."]}}